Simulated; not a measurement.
{"formula": "CuMnHfS4", "space_group": "Imma", "property": "magnetic ground state among collinear orders", "method": {"name": "r²SCAN", "program": "dft", "known_error": "On metals of V to Ni other than oxides and halides in our tests, it told rightly whether a magnet has a net moment or is an antiferromagnet in 82 of 96, made strong magnets' net moments 14% too large on average, and gave moments to 13 of 22 that have no magnetic order. Its competing phases and elements may have used one too. Put on one zero, their energies agreed within 0.13 meV per atom in nine of ten, but about one magnetic run in fifty ended in another state."}, "notes": ["The moments are spins alone, and a site's is that within a sphere whose radius is about 0.4 of its atom's shortest bond.", "The values with spin–orbit coupling rest on a further run, with no atom moved and the spins started along c. All the others leave it out.", "r²SCAN can give a metal moments that are too large, or that the real one lacks, and can choose the wrong order."], "caution": "Some of these results are doubtful; see the notes after them.", "values": {"magnetic_order": "antiferromagnetic", "kind_of_order_is_decided_in_this_method": false, "net_moment_μB_per_formula_unit": 0.0, "site_moments_μB": {"Mn": [3.76, -3.76]}, "with_spin_orbit": {"sizes_of_spin_moments_μB": {"Mn": 3.77}}, "without_it_on_the_same_k_points": {"sizes_of_spin_moments_μB": {"Mn": 3.77}}, "list_of_orders": [{"order": "parallel spins", "energy_meV_per_magnetic_atom": 0}, {"order": "the ground state's order (spins opposed in all of the Mn–Mn pairs at 3.61 Å, all at 6.25 Å and none at 7.25 Å)", "energy_meV_per_magnetic_atom": 25}, {"order": "spins opposed in none of the Mn–Mn pairs at 3.61 Å, 1/4 at 6.25 Å and half at 7.25 Å", "energy_meV_per_magnetic_atom": 31}, {"order": "spins opposed in half of the Mn–Mn pairs at 3.61 Å, half at 6.25 Å and none at 7.25 Å", "energy_meV_per_magnetic_atom": 49}]}, "structure": {"cell": {"a": 7.162, "b": 7.097, "c": 10.498}, "sites": [["Cu", "4e", 0, 0.25, 0.6124], ["Mn", "4a", 0, 0, 0], ["Hf", "4c", 0.25, 0.25, 0.25], ["S", "8h", 0, 0.0014, 0.2506], ["S", "8i", 0.2308, 0.25, 1.005]], "relaxed_in": "r²SCAN", "starting_structure": "a calculated one, made by putting other elements into a structure from the Materials Project or the Crystallography Open Database and relaxing it with the learned potential PET-OMat"}, "ground_state": {"method": "r²SCAN", "program": "dft", "energy_above_hull_meV_per_atom": 2}, "notes_on_the_results": {"notes": ["By their coarse meshes of k-points, the list's energies can be several meV off.", "The magnetic order is undecided, since the lowest states are too close to rank with confidence. One of them has a net moment of 4.0 μB per formula unit, and the values are for another. Spins are opposed in all of the Mn–Mn pairs at 3.55 Å. The spins form alternating (011) layers, 2.9 Å apart.", "This is the lowest state found from 11 collinear starts. The list's distances and energies, per Mn, are from rougher runs with fewer k-points, on the structure relaxed from parallel spins. With the two compared states relaxed and with the full k-points, this state lies 1.8 meV per Mn below parallel spins. The list leaves out further states, from +55 up.", "This order ends lower than in the list, after a relaxation that strains the crystal by up to 3.2% and shifts atoms by up to 0.06 Å.", "The ground state's bands, in r²SCAN, touch or overlap only slightly, and that functional can close a real gap."]}}